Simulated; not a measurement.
{"formula": "Mg17Al12", "space_group": "I-43m", "property": "optical response and colour of a metal", "method": {"name": "r²SCAN", "program": "dft", "known_error": "In our tests on 21 metals, its reflectance near 633 nm missed the measured one by 4 percentage points in the median, but by 19 to 28 in copper, TiN and AuAl₂, and in an earlier test by 38 in VN."}, "notes": ["The spectrum is that of independent particles, without local fields or spin–orbit coupling. The free electrons' damping isn't calculated, but taken as 0.1 eV. The transitions between bands are smeared by 0.1 eV, and their lifetimes, which would smooth peaks and dips, are left out.", "A reflectance is a flat surface's at normal incidence, and the colour is that of its mirror reflection in daylight. They and ε are means over polarisations. The film is free-standing and has that mean ε, and the sunlight is AM1.5G. The sphere is far smaller than the wavelength, and a value for a range is a mean over photon energy.", "The lowest plasmon is taken as the first energy at which ε₁ rises through zero with an ε₂ under 2, or under 5 if that zero is sharp. The strongest peak of energy loss can lie far higher. Over 8 eV ε₁ often grazes zero, so the plasmon can be many eV wide, and another zero could have counted. Its energy hasn't been tested against measurement."], "values": {"unscreened_plasma_energy_of_free_electrons_eV": 4.52, "lowest_plasmon_eV": 13.12, "interband_onset_eV": null, "reflectance_percent": {"450 nm": 85, "550 nm": 85, "633 nm": 84, "650 nm": 84}, "permittivity_at_633_nm": {"ε1": -39, "ε2": 27}, "interband_ε2": {"0.5 eV": 193, "0.75 eV": 97, "1 eV": 89, "1.25 eV": 76, "1.5 eV": 59, "2 eV": 25, "3 eV": 7.0, "5 eV": 1.2}, "plasmonic_quality_−ε1/ε2_at_633_nm": 1.4, "colour_CIELAB": {"L*": 94, "a*": 0, "b*": 0, "C*": 0}, "sunlight_absorbed_by_an_opaque_piece_percent": 17, "daylight_through_a_10_nm_film_percent": 12, "absorption_of_a_small_sphere_in_water_um2_per_um3": {"400 to 700 nm": 5.2, "700 to 1350 nm": 1.6}, "mean_interband_ε2_from_800_to_2500_nm": 95}, "structure": {"cell": {"a": 10.459}, "sites": [["Mg", "2a", 0, 0, 0], ["Mg", "8c", 0.1726, 0.1726, 0.1726], ["Mg", "24g", 0.1432, 0.1432, 0.4592], ["Al", "24g", 0.0907, 0.0907, 0.7237]], "relaxed_in": "r²SCAN", "starting_structure": "a calculated one from the Materials Project"}, "ground_state": {"method": "r²SCAN", "program": "dft", "energy_above_hull_meV_per_atom": 1, "magnetic_order": "none"}, "notes_on_the_results": {"notes": ["With the transitions between bands, the lowest plasmon lies at 13.12 eV, where the mean ε₁ rises through zero and ε₂, with the free electrons' part, is 0.06.", "The mean ε₂ of the transitions between bands is already over 1 at 0.3 eV, the lowest energy that is looked at, so no onset is given. A clear window, in which it stays under 1 just above the plasmon, is looked for only where the plasmon lies under 5 eV.", "The absorption of a small sphere of it in water has no strong, clear peak between 0.5 and 5 eV, but rises to 82 μm² per μm³ by 5 eV. The sphere's plasmon needs ε₁ near −3.5 and a small ε₂."]}, "run_times": {"this_property": ["r²SCAN single point with independent-particle optics (29 atoms, 5×5×5 k-mesh, 164 empty bands): 25 min on 4 vCPUs (AMD EPYC)."]}}